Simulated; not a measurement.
{"formula": "KGdSiSe4", "space_group": "P2_1", "property": "refractive index and optical absorption", "method": {"name": "r²SCAN+rVV10 by independent particles, moved to HSE06's gap, without excitons, local fields, phonons or spin–orbit coupling", "program": "dft", "known_error": "We have no test on magnets, and in our tests on 54 other crystals with direct gaps over 1.2 eV, it missed the refractive index measured below the gap by 3% on average."}, "notes": ["In a magnet one shift for all transitions is crude, and those within an ion's own shell, which colour many such crystals, are missing. r²SCAN+rVV10 misplaces the f levels of Gd, so the transitions from or to them are unreliable.", "The onsets share the error of HSE06's gap. In our tests on 150 semiconductors to which it gave 1 to 4 eV, HSE06 missed the measured gap by 0.3 eV on average, and was up to about 1 eV too narrow in ionic ones.", "The remaining notes are on the crystal's structure and ground state.", "The gap in r²SCAN+rVV10 is typically 20 to 30% too narrow, by our tests.", "r²SCAN+rVV10 can choose the wrong magnetic order, or give one to a crystal that really has none."], "caution": "The crystal's structure or ground state is in some doubt; see the notes after the results.", "values": {"refractive_index_at_long_wavelengths": 2.31, "electronic_permittivity": 5.33, "refractive_index_at_589_nm": 2.43, "refractive_index_at_589_nm_by_polarisation": {"nearly perpendicular to the ab plane": 2.35, "along b": 2.44, "at 3° from a": 2.49}, "birefringence_at_long_wavelengths": 0.109, "birefringence_at_589_nm": 0.14, "abbe_number": 14, "onset_of_direct_absorption_at_1_per_μm_eV": 3.22, "onset_above_band_gap_eV": 0.15, "onset_of_direct_absorption_at_10_per_μm_eV": 3.83, "direct_absorption_at_589_nm_per_μm": 0, "efficiency_of_an_ideal_solar_cell_0.5_μm_thick_by_direct_absorption_percent": 2.6}, "structure": {"cell": {"a": 6.667, "b": 6.923, "c": 8.813, "beta": 107.99}, "sites": [["K", "2a", 0.2427, 0, 0.4376], ["Gd", "2a", 0.2689, 0.0116, 0.9478], ["Si", "2a", 0.2826, 0.4757, 0.1798], ["Se", "2a", 0.0783, 0.4225, 0.9249], ["Se", "2a", 0.0857, 0.4749, 0.345], ["Se", "2a", 0.47, 0.738, 0.7708], ["Se", "2a", 0.4855, 0.746, 0.2126]], "relaxed_in": "r²SCAN+rVV10", "starting_structure": "a guess, made by putting other elements into another crystal's structure, and relaxing or resizing it with learned potentials"}, "ground_state": {"method": "r²SCAN+rVV10", "program": "dft", "energy_above_hull_meV_per_atom": 0, "magnetic_order": "antiferromagnetic", "kind_of_order_is_decided_in_this_method": false}, "notes_on_the_results": {"notes": ["Every transition is moved up by 0.71 eV, which makes the least direct gap 3.16 eV, as in HSE06. The band gap in HSE06 is 3.07 eV, and without phonons nothing is absorbed between the two.", "The transition across r²SCAN+rVV10's least direct gap, at Γ, is weak: its Kane energy 2|p|²/m is 0.16 eV, as a mean over polarisations. That is summed over the 3 transitions within about 0.03 eV of the lowest. The first transition at that point whose mean Kane energy is 1 eV or more lies 0.95 eV higher.", "Some polarisation reaches 1 per μm at 3.19 eV, and at 3.33 eV all of them do, a spread of 0.13 eV. The first polarisation lies along b and the last nearly perpendicular to the ab plane, 90° apart.", "Up to 10 eV, the mean ε₂, smoothed by 0.1 eV, has a peak of 8.7 at 7.2 eV.", "Sunlight (AM1.5G) offers 1.5 mA/cm² above the band gap of 3.07 eV, of which a film 500 nm thick on a mirror, with no reflection at its front, absorbs 1.0 by direct transitions. With only the radiative loss of a perfect absorber with that gap, a film's efficiency would be 2.6%.", "The remaining notes are on the crystal's structure and ground state.", "The magnetic order is undecided, since the lowest states are too close to rank with confidence."]}, "run_times": {"this_property": ["HSE06 single point with band energies (14 atoms, 3×3×3 k-mesh, bands at 8 k-points, spin-polarised): 2.8 min on 16 vCPUs (Intel Xeon).", "r²SCAN+rVV10 single point with independent-particle optics (14 atoms, 96 k-points, 48-point k-mesh for the optics, 189 bands, k·p interpolation between the k-points, spin-polarised): 3.2 min on 16 vCPUs (Intel Xeon).", "r²SCAN+rVV10 single point with independent-particle optics (14 atoms, 96 k-points, 1 k-point for the optics, 50 empty bands, spin-polarised): 4.0 min on 16 vCPUs (Intel Xeon).", "Together these used 2.7 vCPU-hours."]}}